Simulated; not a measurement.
{"formula": "La2Cu2Ga3", "space_group": "Cmcm", "property": "optical response and colour of a metal", "method": {"name": "r²SCAN", "program": "dft", "known_error": "In our tests on 21 metals, its reflectance near 633 nm missed the measured one by 4 percentage points in the median, but by 19 to 28 in copper, TiN and AuAl₂, and in an earlier test by 38 in VN."}, "notes": ["The spectrum is that of independent particles, without local fields or spin–orbit coupling. The free electrons' damping isn't calculated, but taken as 0.1 eV. The transitions between bands are smeared by 0.1 eV, and their lifetimes, which would smooth peaks and dips, are left out.", "A reflectance is a flat surface's at normal incidence, and the colour is that of its mirror reflection in daylight. They and ε are means over polarisations. The film is free-standing and has that mean ε, and the sunlight is AM1.5G. The sphere is far smaller than the wavelength, and a value for a range is a mean over photon energy.", "r²SCAN puts the filled d bands of Cu too high, so any transitions from them begin too low, in a true metal by some tenths of an eV. r²SCAN misplaces the f levels of La, so the transitions from or to them are unreliable.", "The lowest plasmon is taken as the first energy at which ε₁ rises through zero with an ε₂ under 2, or under 5 if that zero is sharp. The strongest peak of energy loss can lie far higher. Over 8 eV ε₁ often grazes zero, so the plasmon can be many eV wide, and another zero could have counted. Its energy hasn't been tested against measurement."], "values": {"unscreened_plasma_energy_of_free_electrons_eV": 2.71, "least_unscreened_plasma_energy_over_polarisations_eV": 2.54, "polarisation_of_plasmon_and_onset": "none, as they are those of the mean ε", "lowest_plasmon_eV": 12.99, "interband_onset_eV": null, "reflectance_percent": {"450 nm": 52, "550 nm": 51, "633 nm": 53, "650 nm": 53}, "permittivity_at_633_nm": {"ε1": -0.71, "ε2": 19}, "interband_ε2": {"0.5 eV": 73, "0.75 eV": 47, "1 eV": 25, "1.25 eV": 23, "1.5 eV": 23, "2 eV": 18, "3 eV": 13, "5 eV": 9.0}, "plasmonic_quality_−ε1/ε2_at_633_nm": 0.04, "colour_CIELAB": {"L*": 77, "a*": 0, "b*": 0, "C*": 0}, "sunlight_absorbed_by_an_opaque_piece_percent": 44, "daylight_through_a_10_nm_film_percent": 25, "width_of_hyperbolic_range_eV": 0.0, "absorption_of_a_small_sphere_in_water_um2_per_um3": {"400 to 700 nm": 16, "700 to 1350 nm": 6.2}, "mean_interband_ε2_from_800_to_2500_nm": 34}, "structure": {"cell": {"a": 4.441, "b": 18.802, "c": 7.032}, "sites": [["La", "4c", 0, 0.0588, 0.25], ["La", "4c", 0, 0.8369, 0.25], ["Cu", "8f", 0, 0.3157, 0.5703], ["Ga", "4c", 0, 0.2244, 0.25], ["Ga", "8f", 0, 0.44, 0.0739]], "relaxed_in": "r²SCAN", "starting_structure": "a calculated one from the Alexandria database"}, "ground_state": {"method": "r²SCAN", "program": "dft", "energy_above_hull_meV_per_atom": 86, "magnetic_order": "none"}, "notes_on_the_results": {"notes": ["The free electrons' plasma energy is 2.71 eV (2.8 along a, 2.5 along b and 2.8 along c). The mean ε₁ first rises through zero at 1.19 eV, but with an ε₂ of 23 that is too damped to count as a plasmon. The lowest zero that is sharp, or has little loss, is the plasmon at 12.99 eV.", "Up to 8 eV, the mean ε₂ of the transitions between bands has a local peak of 9.7 at 4.2 eV. It is already over 1 at 0.3 eV, the lowest energy that is looked at, so no onset is given. A clear window, in which it stays under 1 just above the plasmon, is looked for only where the plasmon lies under 5 eV.", "At 633 nm, by axis, ε is 0.72 + 16i along a, −5.4 + 23i along b and 2.5 + 18i along c. Depending on the polarisation, it reflects 49% along a, 61% along b and 50% along c, a contrast of 12 points.", "The absorption of a small sphere of it in water has no strong, clear peak between 0.5 and 5 eV, but rises to 58 μm² per μm³ by 5 eV. The sphere's plasmon needs ε₁ near −3.5 and a small ε₂.", "From 3.55 eV to 4.85 eV, ε₁ is negative for one polarisation and positive for another, and that is the widest of several such stretches. But to count as hyperbolic it has to be larger in size than ε₂ in both, and no such range is 0.05 eV wide. Within that stretch it comes nearest at 4.27 eV, where ε is 2.1 + 10i along a, −1.8 + 9.0i along b and −0.77 + 9.7i along c."]}, "run_times": {"this_property": ["r²SCAN single point with independent-particle optics (14 atoms, 240 k-points, 120-point k-mesh for the optics, 233 bands, k·p interpolation between the k-points): 3.8 min on 4 vCPUs (Intel Xeon)."]}}